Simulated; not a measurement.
{"formula": "Ca3Si", "space_group": "Pnma", "property": "Bader charges", "method": {"name": "r²SCAN, with Bader's analysis of the density", "program": "our DFT code", "known_error": "In our tests on over 100 crystals, our DFT code's and VASP's mean charges of an element differed by 0.01 e in the median, and by about 0.3 e at most, in perchlorates, where our DFT code's match a calculation with all the electrons."}, "notes": ["A Bader charge is not an oxidation state: in a salt it's usually smaller, and in an alloy it also counts how the atoms share the space.", "Our own script averages the atoms' charges, and gives any maximum of the density on a bond between two like atoms of a non-metal or metalloid to those atoms.", "Electrons between the atoms, as in an electride, count as an atom's unless the density has a maximum there."], "values": {"mean_charges_e": {"Ca": 1.2, "Si": -2.74}, "mean_basin_volumes_Å3": {"Ca": 19.1, "Si": 55.1}, "electrons_outside_the_atoms_per_formula_unit": 0.87}, "structure": {"cell": {"a": 7.795, "b": 9.72, "c": 6.712}, "sites": [["Ca", "4c", 0.0349, 0.25, 0.1144], ["Ca", "8d", 0.1768, 0.0591, 0.677], ["Si", "4c", 0.3948, 0.25, 0.9649]], "relaxed_in": "r²SCAN", "starting_structure": "a calculated one from the Alexandria database"}, "ground_state": {"method": "r²SCAN", "program": "our DFT code", "energy_above_hull_meV_per_atom": 73, "magnetic_order": "none"}, "notes_on_the_results": {"notes": ["The density has maxima away from the nuclei, whose 0.87 electrons per formula unit belong to no atom.", "The basins leave out 12% of the cell, where the density is under 0.001 electrons per bohr³ or belongs to no atom."]}, "run_times": {"this_property": ["Our DFT code, r²SCAN single point with Bader charges (16 atoms, 180 k-points): 13 s on 16 vCPUs (AMD EPYC)."]}}